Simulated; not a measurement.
{"formula": "Na3Ag3MnCl8", "space_group": "R-3m", "property": "relaxed structure and formation energy", "method": {"name": "r²SCAN+U (U = 1.7 eV on Mn)", "program": "dft", "known_error": "On oxides and halides with a U in our tests, it missed measured formation enthalpies by 0.03 eV per atom and volumes by 1% on average. Its competing phases and elements may have used any of our builds. Put on one zero, their energies agreed within 0.13 meV per atom in nine of ten, but about one magnetic run in fifty ended in another state."}, "notes": ["A learned potential took the relaxation's first steps, and DFT finished it. No distortion of lower symmetry was looked for, except any that an order of spins or orbitals brings, so the crystal may be unstable against one.", "The hull is built from a list of measured and predicted phases of these elements, in the same method. Most of those were relaxed by a learned potential and then loosely by DFT, which in a few left the potential's cell as it was.", "The energies of the metals with a U, and of O₂, F₂ and Cl₂, each have a shift that is fitted to measured formation enthalpies.", "A label such as Cl1 counts that element's sites, in the structure's order.", "The formation energy is relative to bcc Na, fcc Ag, Mn's fitted energy and Cl₂'s fitted energy.", "Our list of phases has no other structure of this formula, so none was compared.", "Its gap is called direct or indirect in the zone of the magnetic cell, which is twice as large as the crystal's primitive cell and folds its bands.", "In our tests on five chlorides and bromides, the gap in r²SCAN with a U was up to 1.5 eV too narrow.", "r²SCAN+U can choose the wrong magnetic order, or give one to a crystal that really has none."], "caution": "Some of these results are doubtful; see the notes after them.", "values": {"formation_energy_eV_per_atom": -1.409, "energy_above_hull_meV_per_atom": 8, "band_gap_eV": 3.36, "gap_is_direct": true, "least_direct_gap_eV": 3.36, "density_g_per_cm3": 3.53, "volume_Å3_per_atom": 22.93, "magnetic_order": "antiferromagnetic", "kind_of_order_is_decided_in_this_method": false, "net_moment_μB_per_formula_unit": 0.0, "dimensions_of_bonding": 3, "is_polar": false, "nearest_neighbours_Å": {"Mn–Cl": 2.57, "Ag–Cl": 2.77, "Na–Cl": 2.79}, "neighbours": {"Na": "6 Cl (2 at 2.79 and 4 at 2.80 Å) [NaCl₆ octahedron, angles 81 to 99°]", "Ag": "6 Cl (2 at 2.77 and 4 at 2.78 Å) [AgCl₆ octahedron, angles 81 to 99°]", "Mn": "6 Cl at 2.57 Å [MnCl₆ octahedron]", "Cl1": "3 Ag at 2.77 Å and 3 Na at 2.79 Å", "Cl2": "1 Mn at 2.57 Å, 2 Ag at 2.78 Å and 2 Na at 2.80 Å"}, "shortest_distances_of_other_pairs_Å": {"Na–Na": 3.93, "Ag–Ag": 3.93, "Ag–Mn": 3.93, "Na–Ag": 3.94, "Na–Mn": 3.94}, "lowest_mixture_of_other_formulas": [{"formula": "Na6MnCl8", "space_group": "Fm-3m", "share_of_atoms": 0.438, "formation_energy_eV_per_atom": -2.003, "structure_is_from": "the Materials Project"}, {"formula": "AgCl", "space_group": "Fm-3m", "share_of_atoms": 0.4, "formation_energy_eV_per_atom": -0.63, "structure_is_from": "the Materials Project"}, {"formula": "Na2Mn3Cl8", "space_group": "R-3m", "share_of_atoms": 0.163, "formation_energy_eV_per_atom": -1.778, "structure_is_from": "the Materials Project"}], "energy_above_that_mixture_meV_per_atom": 8}, "structure": {"cell": {"a": 7.855, "c": 19.307}, "sites": [["Na", "9d", 0.5, 0, 0.5], ["Ag", "9e", 0.5, 0, 0], ["Mn", "3a", 0, 0, 0], ["Cl", "6c", 0, 0, 0.2506], ["Cl", "18h", 0.1542, 0.8458, 0.0766]], "relaxed_in": "r²SCAN+U (U = 1.7 eV on Mn)", "before_relaxation": {"source": "a calculated one from the Alexandria database", "space_group": "R-3m", "cell": {"a": 7.966, "c": 19.437}, "sites": [["Na", "9d", 0.5, 0, 0.5], ["Ag", "9e", 0.5, 0, 0], ["Mn", "3a", 0, 0, 0], ["Cl", "6c", 0, 0, 0.2515], ["Cl", "18h", 0.1523, 0.8477, 0.0756]]}}, "notes_on_the_results": {"notes": ["Through its 6 Cl, Na shares edges with 4 Na, 4 Ag and 2 Mn, and corners with 6 Ag. Through its 6 Cl, Ag shares edges with 4 Na, 4 Ag and 2 Mn, and corners with 6 Na. Through its 6 Cl, Mn shares edges with 6 Na and 6 Ag.", "The magnetic order is undecided, since the lowest states are too close to rank with confidence. The spins lie 7.9 Å or more apart and hardly couple, so they would be paramagnetic at all but the lowest temperatures.", "Occupations of the d shells' natural orbitals, out of 1 for each spin, with U = 1.7 eV on Mn: Mn, majority 1.00 × 5 and minority 0.09 × 2, 0.02 × 3."]}, "run_times": {"relaxation_and_ground_state": ["The learned potential PET-OMat, first guess at the structure, which DFT may not use (15 atoms): 9 s on 4 vCPUs (AMD EPYC).", "r²SCAN+U single point, 4 runs (spin-polarised): from 12 s (15 atoms, 3×3×3 k-mesh, light settings) to 25 s (30 atoms, 16 k-points, light settings) on 4 vCPUs (Intel Xeon), summing to 67 s.", "r²SCAN+U single point, 5 runs (spin-polarised): from 13 s (15 atoms, 5×5×5 k-mesh) to 38 s (30 atoms, 64 k-points) on 16 vCPUs (Intel Xeon), summing to 1.7 min.", "r²SCAN+U relaxation (15 atoms, 3×3×3 k-mesh, spin-polarised, 5 steps): 10 s on 16 vCPUs (Intel Xeon).", "r²SCAN+U single point with band energies, 2 runs (30 atoms, 64 k-points, spin-polarised): 54 s (bands at 5 k-points) and 55 s (bands at 46 k-points) on 16 vCPUs (Intel Xeon).", "Together these used 63 vCPU-minutes."]}}